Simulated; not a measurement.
{"formula": "Rb2FePu3O12", "space_group": "C2/m", "property": "magnetic ground state among collinear orders", "method": {"name": "r²SCAN", "program": "dft", "known_error": "On compounds of Ce, Yb and the actinides in our tests, it told rightly whether a magnet has a net moment or is an antiferromagnet in 29 of 41, and gave moments to 30 of 43 that have no magnetic order."}, "notes": ["The moments are spins alone, and a site's is that within a sphere whose radius is about 0.4 of its atom's shortest bond.", "A label such as Pu1 counts that element's sites, in the structure's order.", "The values with spin–orbit coupling rest on a further run, with no atom moved and the spins started along c. All the others leave it out. A small change in an actinide's spin doesn't show that the coupling matters little.", "A partly filled 5f shell has several states in r²SCAN, and a calculation can end in one that is up to 0.1 eV per atom above the lowest, with another gap and another ranking of the magnetic orders. An order of the 5f electrons can distort a crystal far more here than it really does: in our tests it strained a cubic one by 3.5%.", "The moments on plutonium are the spins alone, without the orbital moment, which opposes the spin and is usually as large or larger. The real moments on plutonium, and their order, may be quite different, or they may vanish.", "r²SCAN puts the filled 5f levels of plutonium too high and the empty ones too low, so the real gap may be much wider than r²SCAN's, as it was by 1.5 to 2 eV in our tests of three dioxides.", "With spin–orbit coupling a gap in r²SCAN is usually too narrow, so it needn't be nearer the real one than the gap without."], "caution": "Some of these results are doubtful; see the notes after them.", "values": {"magnetic_order": "ferromagnetic", "kind_of_order_is_decided_in_this_method": true, "net_moment_μB_per_formula_unit": 10.0, "magnetisation_T": 0.38, "site_moments_μB": {"Fe": 3.7, "Pu1": 1.37, "Pu2": 1.99, "O3": -0.06, "O4": -0.08, "O2": -0.13}, "with_spin_orbit": {"sizes_of_spin_moments_μB": {"Fe": 3.7, "Pu": {"from": 1.26, "to": 1.83}}, "net_spin_moment_μB_per_formula_unit": 9.7}, "without_it_on_the_same_k_points": {"sizes_of_spin_moments_μB": {"Fe": 3.7, "Pu": {"from": 1.37, "to": 1.99}}, "net_spin_moment_μB_per_formula_unit": 10.0}, "list_of_orders_from_another_structure_or_filling": [{"order": "parallel spins", "energy_meV_per_magnetic_atom": 0}, {"order": "spins opposed in 1/6 of the Fe–Pu pairs at 3.67 Å and 1/3 of the Pu–Pu pairs at 3.88 Å", "energy_meV_per_magnetic_atom": 21}, {"order": "spins opposed in half of the Fe–Pu pairs at 3.67 Å and none of the Pu–Pu pairs at 3.88 Å", "energy_meV_per_magnetic_atom": 52}, {"order": "Fe opposed to Pu (spins opposed in all of the Fe–Pu pairs at 3.67 Å and none of the Pu–Pu pairs at 3.88 Å)", "energy_meV_per_magnetic_atom": 100}]}, "structure": {"cell": {"a": 12.404, "b": 7.784, "c": 7.409, "beta": 121.16}, "sites": [["Rb", "4i", 0.3577, 0, 0.6059], ["Fe", "2a", 0, 0, 0], ["Pu", "2c", 0, 0, 0.5], ["Pu", "4e", 0.25, 0.25, 0], ["O", "4i", 0.0548, 0, 0.2929], ["O", "4i", 0.3249, 0, 0.0711], ["O", "8j", 0.127, 0.184, 0.0633], ["O", "8j", 0.1283, 0.1832, 0.6631]], "relaxed_in": "r²SCAN", "starting_structure": "a calculated one from the Alexandria database"}, "ground_state": {"method": "r²SCAN", "program": "dft", "energy_above_hull_meV_per_atom": 79}, "notes_on_the_results": {"notes": ["By their coarse meshes of k-points, the list's energies can be several meV off.", "The runs in the list of orders had another structure, spin state or filling of the orbitals than the ground state, so their energies don't measure the coupling of its spins.", "The crystal's relaxation began in space group R-3m with 18 atoms in the primitive cell, and didn't keep that symmetry.", "The pairs that O bridges at over 140° are Fe–O–Pu at 3.66 Å (141°) and 3.70 Å (145°).", "This is the lowest state found from six collinear starts. The list's distances and energies, per Fe or Pu atom, are from rougher runs with fewer k-points, on the structure to which parallel spins first relaxed. With the two compared states relaxed and with the full k-points, the best other state lies 13.3 meV per Fe or Pu atom higher. The list leaves out further states, from +76 up. In the list, the states at 0, +52 and +100 are metals.", "Parallel spins gain 58 meV per Fe or Pu atom by a distortion that changes the crystal's symmetry, to which an opposed order led, and the comparison allows for that. Much of that gain may come from another filling of the f orbitals, and not from the atoms' moves."]}}